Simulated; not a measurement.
{"material": "GaN with Mg on 4.17% of the cation sites and Ta on 2.08% of the cation sites, stress-free", "series": ["GaN with 2 Mg on cation sites and 1 X on cation sites, in a cell of 48 formula units, stress-free: the element X changes", "GaN with 2 X on cation sites and 1 Ta on cation sites, in a cell of 48 formula units, stress-free: the element X changes", "GaN with 2n Mg on cation sites and n Ta on cation sites, in a cell of 48 formula units, stress-free: the number n changes"], "method": "Plane-wave PAW DFT in our DFT code, with static nuclei, in a neutral periodic cell of 48 formula units, Ga45Mg2TaN48. Structures were searched with the learned potential PET-MAD, which also proposed the steps, and relaxed on r²SCAN+rVV10's forces at the k-point (¼, ¼, ¼). Values in r²SCAN, PBEsol and LDA are each relaxed again in that functional, on its own lattice, and HSE06's are single points on the r²SCAN+rVV10 structures. Energies, gaps and charges are taken on four k-points that include Γ, after a search for lower electronic states, which also tries spin in the main method, and in the others if the gap is narrow. A gap is between the last filled and the first empty level there, a defect's included. The smooth cutoff is centred at 570 eV, or 510 eV in HSE06. The cell's size and c/a are free, and it keeps its hexagonal shape. The cations are in one fixed quasi-random arrangement. Coordinations are Hoppe's effective ones, with their weighted bond lengths. The dopants' and vacancies' sites aren't searched again in the reversed state, so it can differ in energy. Uniform reversal is a climbing elastic band on which the columns of atoms along c are held in step. The atoms are otherwise free. A barrier is its top over the starting state. That top wasn't tested for a second unstable direction, so a lower way may lie beside it. The polarisation is half the charge that a reversal moves along c, by Berry phases. Those phases, and the images' and the reversed state's energies, are at (¼, ¼, ¼). The steepest slope is the field along c at which the band's own path would run downhill throughout. Nothing is relaxed in a field, so it only estimates the intrinsic coercive field. Real films switch by nuclei and moving walls, at lower fields. The free path holds no atoms, and its barrier depends on the cell's size. It was searched with PET-MAD, on which its way between the saddles rests. The other methods have only the saddle that is highest in the main one.", "known_errors": ["The checks against measurements give mean differences, for r²SCAN+rVV10 unless another method is named. Our marks were set beforehand. A value's is in brackets, and changes between compositions or stresses have to be within 50% of their size, with 80% going the right way.", "The polarisation, against the remanent one of AlScN, AlBN, AlYN, AlGdN, GaScN and ZnMgO films: 7% off on 15 values (mark 10%); the changes are 37% off; 6 of 6 go the right way. This met our marks.", "The steepest slope of a uniform reversal's energy against its polarisation, in stress-free cells, against alloy films' coercive fields: 4.0 times as large on 9 values (mark 50%). This missed our marks. In clamped AlScN it's 6 times. Films switch by nuclei and moving walls.", "That slope's relative changes, against those of coercive fields: the changes are 39% off; 12 of 14 go the right way. This met our marks.", "Barriers have no measured values. Other dopants weren't checked, nor the effects of vacancies.", "VASP's r²SCAN+rVV10 differs by 1% on 6 barriers (of 228 meV per formula unit on average).", "In undoped crystals, on 24 barriers (of 409 meV per formula unit on average), the differences from the RPA are 3% for r²SCAN+rVV10, 4% for r²SCAN, 8% for PBEsol, 4% for LDA and 2% for HSE06.", "The free path is searched twice, the second time harder, and the lower sound one is kept. ", "Our DFT code warns that the Berry phases' mesh is coarse, but 2×2×4 k-points changed 7 polarisations by 0.2% at most.", "Another quasi-random arrangement of the dopants changed 12 uniform barriers by 4% on average, and 19 meV per formula unit at most."], "starting_state": {"r²SCAN+rVV10": {"a_A": 3.191, "c_A": 5.183, "c_over_a": 1.624, "mean_u": 0.3774, "least_and_most_buckling_of_a_column_A": [0.59, 0.66], "volume_per_cation_site_A3": 22.85, "by_element": {"Ga": {"coordination": 4.0, "bond_A": 1.945, "bader_charge_e": 1.67}, "Mg": {"coordination": 4.0, "bond_A": 2.039, "bader_charge_e": 1.7}, "Ta": {"coordination": 4.0, "bond_A": 1.946, "bader_charge_e": 2.52}, "N": {"coordination": 4.0, "bond_A": 1.949, "bader_charge_e": -1.68}}}, "gap_eV": {"r²SCAN+rVV10": 2.31, "HSE06": 3.19}}, "uniform_reversal": {"by the layered hexagonal structure": {"motion": "Each buckled layer flattens, and buckles the other way.", "barrier_meV_per_formula_unit": {"r²SCAN+rVV10": 432.3, "r²SCAN": 438.8, "PBEsol": 411.5, "LDA": 427.0, "HSE06": 433.5}, "polarisation_uC_per_cm2": {"r²SCAN+rVV10": 132.5, "r²SCAN": 131.9, "PBEsol": 132.1, "LDA": 134.8}, "steepest_slope_as_a_field_there_and_back_MV_per_cm": {"r²SCAN+rVV10": [37.3, 37.5], "r²SCAN": [36.4, 36.5], "PBEsol": [35.9, 36.0], "LDA": [37.2, 37.4]}, "reversed_state's_energy_meV_per_formula_unit": {"r²SCAN+rVV10": 0.4, "r²SCAN": 0.4, "PBEsol": 0.4, "LDA": 0.5}, "r²SCAN+rVV10": {"anions'_mean_travel_against_the_cations_A": 1.27, "effective_charge_of_an_anion_over_that_travel_e": -2.97, "images": {"charge_switched_uC_per_cm2": [0.0, 6.8, 18.3, 36.7, 63.2, 96.2, 132.6, 168.9, 201.8, 228.3, 246.8, 258.1, 265.0], "energy_meV_per_formula_unit": [0.0, 22.9, 83.6, 174.3, 287.3, 390.9, 432.9, 391.1, 288.0, 174.4, 83.6, 23.1, 0.4], "largest_force_left_eV_per_A": 0.07}}, "top": {"r²SCAN+rVV10": {"a_A": 3.317, "c_A": 4.686, "c_over_a": 1.413, "mean_u": 0.5, "least_and_most_buckling_of_a_column_A": [0.0, 0.0], "volume_per_cation_site_A3": 22.32, "by_element": {"Ga": {"coordination": 3.5, "bond_A": 1.942, "bader_charge_e": 1.7}, "Mg": {"coordination": 4.0, "bond_A": 2.064, "bader_charge_e": 1.71}, "Ta": {"coordination": 4.2, "bond_A": 1.981, "bader_charge_e": 2.56}, "N": {"coordination": 3.6, "bond_A": 1.946, "bader_charge_e": -1.72}}}, "gap_eV": {"r²SCAN+rVV10": 1.86, "HSE06": 2.68}}}}, "lowest_free_path_found": {"search": "PET-MAD relaxed 10 paths, towards 1 reversed state. The one that was kept, by its r²SCAN+rVV10 top, began as the route by the layered hexagonal structure, taken by single columns. It has 21 high summits in PET-MAD, of which r²SCAN+rVV10 refined 1.", "barrier_meV_per_formula_unit": {"r²SCAN+rVV10": 114.6, "r²SCAN": 108.4, "PBEsol": 107.3, "LDA": 115.1, "HSE06": 104.9}, "r²SCAN+rVV10": {"barrier_eV_per_cell": 5.5, "barrier_over_the_lowest_uniform_one": 0.27, "columns_at_the_top": {"under a fifth of the way": 10, "on their way": 1, "over four fifths of the way": 13}}, "top": {"r²SCAN+rVV10": {"a_A": 3.204, "c_A": 5.27, "c_over_a": 1.645, "mean_u": 0.5152, "least_and_most_buckling_of_a_column_A": [-0.69, 0.7], "volume_per_cation_site_A3": 23.42, "by_element": {"Ga": {"coordination": 3.9, "bond_A": 1.941, "bader_charge_e": 1.67}, "Mg": {"coordination": 4.0, "bond_A": 2.038, "bader_charge_e": 1.7}, "Ta": {"coordination": 4.0, "bond_A": 1.944, "bader_charge_e": 2.52}, "N": {"coordination": 3.9, "bond_A": 1.945, "bader_charge_e": -1.69}}}, "gap_eV": {"r²SCAN+rVV10": 2.13, "HSE06": 2.99}}}, "changes": {"from": "GaN, stress-free", "the barrier to uniform reversal by the layered hexagonal structure, in meV per formula unit": {"r²SCAN+rVV10": -57.9, "r²SCAN": -56.6, "PBEsol": -56.6, "LDA": -60.0, "HSE06": -56.2, "methods_agree_on_the_sign": "yes"}, "the barrier on the lowest free path found, in meV per formula unit": {"r²SCAN+rVV10": -11.6, "r²SCAN": -11.6, "PBEsol": -11.2, "LDA": -11.5, "HSE06": -11.5, "methods_agree_on_the_sign": "yes"}, "the polarisation that reverses by the layered hexagonal structure, in μC/cm²": {"r²SCAN+rVV10": -1.7, "r²SCAN": -1.6, "PBEsol": -1.6, "LDA": -1.8, "methods_agree_on_the_sign": "yes"}}, "r²SCAN+rVV10_structure_at_the_top_by_the_layered_hexagonal_structure": {"cell_A": [[9.95, 0.0, 0.0], [0.0, 11.489, 0.0], [0.0, 0.0, 9.372]], "fractional_positions": {"Ga": "0.0030 0.0005 0.9709; 0.1692 0.2491 0.9701; 0.0013 0.1677 0.2182; 0.1685 0.4168 0.2180; 0.9989 0.0008 0.4679; 0.1662 0.2532 0.4689; 0.0006 0.1679 0.7206; 0.1649 0.4165 0.7207; 0.0002 0.4990 0.9724; 0.1670 0.7531 0.9704; 0.0031 0.6657 0.2178; 0.1675 0.9176 0.2299; 0.9986 0.4990 0.4663; 0.1642 0.7488 0.4684; 0.0025 0.6644 0.7209; 0.1660 0.9176 0.7088; 0.3326 0.0006 0.9703; 0.4981 0.2484 0.9584; 0.3344 0.1674 0.2303; 0.4969 0.4132 0.2183; 0.5009 0.2524 0.4801; 0.3323 0.1638 0.7086; 0.3339 0.4999 0.9601; 0.4972 0.7529 0.9568; 0.3301 0.6642 0.2190; 0.4975 0.9192 0.2298; 0.3337 0.4998 0.4785; 0.5000 0.7487 0.4820; 0.3281 0.6671 0.7195; 0.4994 0.9198 0.7091; 0.6646 0.9990 0.9721; 0.8327 0.2484 0.9707; 0.6641 0.1671 0.2180; 0.8336 0.4137 0.2178; 0.6688 0.9993 0.4669; 0.8327 0.2483 0.4680; 0.6669 0.1639 0.7205; 0.8376 0.4151 0.7209; 0.6657 0.4974 0.9493; 0.8361 0.7518 0.9586; 0.8351 0.9202 0.2174; 0.6674 0.4975 0.4894; 0.8361 0.7519 0.4802; 0.6694 0.6691 0.7199; 0.8349 0.9206 0.7213", "Mg": "0.3328 0.0006 0.4684; 0.4979 0.4153 0.7201", "Ta": "0.6664 0.6654 0.2184", "N": "0.0009 0.0015 0.2180; 0.1667 0.2506 0.2188; 0.0001 0.1673 0.4699; 0.1650 0.4195 0.4671; 0.0000 0.0014 0.7208; 0.1666 0.2506 0.7201; 0.0002 0.1673 0.9690; 0.1669 0.4167 0.9715; 0.9991 0.4998 0.2169; 0.1666 0.7499 0.2189; 0.9975 0.6648 0.4686; 0.1581 0.9124 0.4680; 0.9996 0.4997 0.7219; 0.1643 0.7515 0.7199; 0.9998 0.6669 0.9701; 0.1668 0.9171 0.9708; 0.3328 0.0006 0.2190; 0.5000 0.2493 0.2186; 0.3329 0.1755 0.4696; 0.5022 0.4193 0.4669; 0.3322 0.9976 0.7202; 0.5006 0.2416 0.7197; 0.3331 0.1660 0.9697; 0.5008 0.4167 0.9714; 0.3340 0.5001 0.2193; 0.4983 0.7493 0.2194; 0.3335 0.6676 0.4685; 0.5081 0.9114 0.4682; 0.3253 0.5040 0.7193; 0.5016 0.7487 0.7189; 0.3337 0.6678 0.9701; 0.4993 0.9159 0.9710; 0.6664 0.9993 0.2178; 0.8330 0.2484 0.2189; 0.6667 0.1655 0.4685; 0.8322 0.4157 0.4655; 0.6681 0.9977 0.7211; 0.8327 0.2500 0.7198; 0.6665 0.1655 0.9701; 0.8319 0.4163 0.9733; 0.6661 0.4988 0.2183; 0.8353 0.7505 0.2188; 0.6692 0.6652 0.4565; 0.8340 0.9160 0.4659; 0.6756 0.5059 0.7203; 0.8344 0.7518 0.7199; 0.6668 0.6672 0.9817; 0.8341 0.9165 0.9728"}}, "run_times": ["one route's r²SCAN+rVV10 relaxations and elastic bands in our DFT code, with starts and steps from PET-MAD (96 atoms): 807 s on 8 vCPUs (AMD EPYC 9755).", "a search for paths with PET-MAD, and its r²SCAN+rVV10 saddles in our DFT code, 2 runs (96 atoms): 2,077 to 6,168 s each on 16 vCPUs (AMD EPYC 9755, Intel Xeon 6975P-C).", "r²SCAN+rVV10 single points in our DFT code, with a search for lower electronic states and Bader charges (96 atoms): 851 s on 8 vCPUs (AMD EPYC 9755).", "the phases, bands and saddle relaxed again in r²SCAN, in our DFT code, with steps from PET-MAD (96 atoms): 780 s on 8 vCPUs (AMD EPYC 9755).", "r²SCAN single points in our DFT code, with a search for lower electronic states (96 atoms): 475 s on 8 vCPUs (AMD EPYC 9755).", "the phases, bands and saddle relaxed again in PBEsol, in our DFT code, with steps from PET-MAD (96 atoms): 400 s on 8 vCPUs (AMD EPYC 9755).", "PBEsol single points in our DFT code, with a search for lower electronic states (96 atoms): 224 s on 8 vCPUs (AMD EPYC 9755).", "the phases, bands and saddle relaxed again in LDA, in our DFT code, with steps from PET-MAD (96 atoms): 426 s on 8 vCPUs (AMD EPYC 9755).", "LDA single points in our DFT code, with a search for lower electronic states (96 atoms): 219 s on 8 vCPUs (AMD EPYC 9755).", "HSE06 single points in our DFT code, with a search for lower electronic states (96 atoms): 73 s on one H100.", "r²SCAN+rVV10 single points in our DFT code, with a search for lower electronic states and Berry phases (96 atoms): 517 s on 8 vCPUs (AMD EPYC 9755).", "r²SCAN single points in our DFT code, with a search for lower electronic states and Berry phases (96 atoms): 529 s on 8 vCPUs (AMD EPYC 9755).", "PBEsol single points in our DFT code, with a search for lower electronic states and Berry phases (96 atoms): 142 s on 8 vCPUs (AMD EPYC 9755).", "LDA single points in our DFT code, with a search for lower electronic states and Berry phases (96 atoms): 152 s on 8 vCPUs (AMD EPYC 9755)."]}